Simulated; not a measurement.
{"formula": "Na2ThPuN4", "space_group": "P2/m", "property": "magnetic ground state among collinear orders", "method": {"name": "r²SCAN", "program": "dft", "known_error": "On compounds of Ce, Yb and the actinides in our tests, it told rightly whether a magnet has a net moment or is an antiferromagnet in 29 of 41, and gave moments to 30 of 43 that have no magnetic order."}, "notes": ["The moments are spins alone, and a site's is that within a sphere whose radius is about 0.4 of its atom's shortest bond.", "A label such as N1 counts that element's sites, in the structure's order.", "The values with spin–orbit coupling rest on a further run, with no atom moved and the spins started along c. All the others leave it out. A small change in an actinide's spin doesn't show that the coupling matters little.", "A partly filled 5f shell has several states in r²SCAN, and a calculation can end in one that is up to 0.1 eV per atom above the lowest, with another gap and another ranking of the magnetic orders.", "The moments on plutonium are the spins alone, without the orbital moment, which opposes the spin and is usually as large or larger. The real moments on plutonium, and their order, may be quite different, or they may vanish.", "r²SCAN puts the filled 5f levels of plutonium too high and the empty ones too low, so the real gap may be much wider than r²SCAN's."], "caution": "Some of these results are doubtful; see the notes after them.", "structure": {"cell": {"a": 5.959, "b": 3.604, "c": 6.134, "beta": 109.14}, "sites": [["Na", "1a", 0, 0, 0], ["Na", "1f", 0, 0.5, 0.5], ["Th", "1e", 0.5, 0.5, 0], ["Pu", "1g", 0.5, 0, 0.5], ["N", "2m", 0.3184, 0, 0.7289], ["N", "2n", 0.3066, 0.5, 0.2782]], "relaxed_in": "r²SCAN", "starting_structure": "a calculated one from the Alexandria database"}, "values": {"magnetic_order": "antiferromagnetic", "kind_of_order_is_decided_in_this_method": true, "net_moment_μB_per_formula_unit": 0.0, "site_moments_μB": {"Pu": [2.29, -2.29], "N1": [0.15, -0.15], "N2": [0.15, -0.15]}, "with_spin_orbit": {"sizes_of_spin_moments_μB": {"Pu": 2.12, "N": 0.13}}, "without_it_on_the_same_k_points": {"sizes_of_spin_moments_μB": {"Pu": 2.29, "N": 0.15}}, "list_of_orders": [{"order": "the ground state's order (spins opposed in none of the Pu–Pu pairs at 3.60 Å, none at 5.96 Å and all at 6.13 Å)", "energy_meV_per_magnetic_atom": -5.6}, {"order": "spins opposed in none of the Pu–Pu pairs at 3.60 Å, half at 5.96 Å and all at 6.13 Å", "energy_meV_per_magnetic_atom": -5.2}, {"order": "spins opposed in none of the Pu–Pu pairs at 3.60 Å, all at 5.96 Å and all at 6.13 Å", "energy_meV_per_magnetic_atom": -4.0}, {"order": "spins opposed in none of the Pu–Pu pairs at 3.60 Å, none at 5.96 Å and half at 6.13 Å", "energy_meV_per_magnetic_atom": -2.8}, {"order": "parallel spins", "energy_meV_per_magnetic_atom": 0}, {"order": "spins opposed in all of the Pu–Pu pairs at 3.60 Å, none at 5.96 Å and none at 6.13 Å", "energy_meV_per_magnetic_atom": 74}]}, "ground_state": {"method": "r²SCAN", "program": "dft", "energy_above_hull_meV_per_atom": 65}, "notes_on_the_results": {"notes": ["By their coarse meshes of k-points, the list's energies can be several meV off.", "Spins are parallel out to 5.96 Å, and opposed in all of the Pu–Pu pairs at 6.13 Å and in none at 6.96 Å. The spins form alternating (001) layers, 5.8 Å apart.", "This is the lowest state found from 13 collinear starts. The list's distances and energies, per Pu, are from rougher runs with fewer k-points, on the structure relaxed from parallel spins. With the full k-points, and relaxed only where that promised a gain, this state lies 5.8 meV per Pu below parallel spins. Relaxing this order promised next to no gain, so its structure is the one to which the parallel start relaxed. The list leaves out further states, from −2.0 up."]}}